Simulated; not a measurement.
{"formula": "NaPb2InCl8", "space_group": "P2/m", "property": "electric field gradients and quadrupole couplings", "method": {"name": "r²SCAN+rVV10", "program": "dft", "known_error": "In our tests on 74 crystals, 83 quadrupole couplings of various elements lay typically 10% from the measured ones, and within 25% four times in five, though small ones can be far off."}, "notes": ["The gradients are for atoms at rest. Vzz is the tensor's principal value of largest size. A coupling is the size of eQVzz/h, for the isotope's tabulated quadrupole moment Q (Stone, IAEA, INDC(NDS)-0833, 2021). A site's number counts its element's sites in the structure's order.", "Spin–orbit coupling is left out, which can move the gradients at and beside Pb and In. In our tests it moved some heavy elements' by next to nothing, and Bi's in Bi₂Se₃ by over half.", "We haven't compared a gradient at Pb with measurement, so the known error doesn't cover it.", "The remaining notes are on the crystal's structure and ground state.", "Without spin–orbit coupling, the gap in r²SCAN+rVV10 of a halide of Tl or Pb is typically about 10% too narrow.", "With spin–orbit coupling a gap in r²SCAN+rVV10 is usually too narrow, so it needn't be nearer the real one than the gap without."], "caution": "Some of these results are doubtful; see the notes after them.", "structure": {"cell": {"a": 6.276, "b": 8.246, "c": 6.565, "beta": 90.41}, "sites": [["Na", "1a", 0, 0, 0], ["Pb", "2l", 0.5, 0.2505, 0.5], ["In", "1b", 0, 0.5, 0], ["Cl", "2m", 0.2545, 0, 0.6574], ["Cl", "2n", 0.2128, 0.5, 0.6747], ["Cl", "4o", 0.2338, 0.2736, 0.1371]], "relaxed_in": "r²SCAN+rVV10", "starting_structure": "a calculated one from the Alexandria database"}, "values": {"sites": {"Na": {"Vzz_1e21_V_per_m2": 0.45, "asymmetry": 0.16, "isotope": "23Na", "quadrupole_coupling_size_MHz": 1.14, "highest_NQR_line_MHz": 0.573}, "Pb": {"Vzz_1e21_V_per_m2": 7.0, "asymmetry": 0.99}, "In": {"Vzz_1e21_V_per_m2": -1.58, "asymmetry": 0.42, "isotope": "115In", "quadrupole_coupling_size_MHz": 29.6, "highest_NQR_line_MHz": 4.86}, "Cl1": {"Vzz_1e21_V_per_m2": -7.04, "asymmetry": 0.05, "Vzz_axis": "at 73° to its shortest bond (to Na)", "isotope": "35Cl", "quadrupole_coupling_size_MHz": 13.9, "highest_NQR_line_MHz": 6.96}, "Cl2": {"Vzz_1e21_V_per_m2": 12.7, "asymmetry": 0.5, "Vzz_axis": "towards a neighbouring In", "isotope": "35Cl", "quadrupole_coupling_size_MHz": 25.0, "highest_NQR_line_MHz": 13.0}, "Cl3": {"Vzz_1e21_V_per_m2": 12.6, "asymmetry": 0.52, "Vzz_axis": "towards a neighbouring In", "isotope": "35Cl", "quadrupole_coupling_size_MHz": 24.8, "highest_NQR_line_MHz": 12.9}}}, "ground_state": {"method": "r²SCAN+rVV10", "program": "dft", "energy_above_hull_meV_per_atom": 55, "magnetic_order": "none"}, "notes_on_the_results": {"notes": ["By Löwdin's projections, Cl1's p orbital along the axis of Vzz holds 1.94 electrons, and the two across it 1.78 each on average; Cl2's p orbital along the axis of Vzz holds 1.67 electrons, and the two across it 1.89 each on average; Cl3's p orbital along the axis of Vzz holds 1.68 electrons, and the two across it 1.91 each on average. These counts move charge from anions to cations, so they compare only between sites with like neighbours, and to about 0.03 electron. In our tests such counts followed large changes of a gradient, but not always those of about 10%.", "Where the asymmetry is near 1, Vzz's sign and axis say little."]}, "run_times": {"this_property": ["r²SCAN+rVV10 single point with electric field gradients (12 atoms, 108 k-points): 9 s on 16 vCPUs (Intel Xeon).", "r²SCAN+rVV10 single point (12 atoms, 108 k-points): 10 s on 16 vCPUs (Intel Xeon).", "Together these used 5.1 vCPU-minutes."]}}